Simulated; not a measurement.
{"property": "hyperfine couplings of a paramagnetic defect, as ESR and ENDOR would see them", "host": "wurtzite AlN", "formula": "AlN", "defect": "B on a site of Al next to an interstitial H", "symbol": "B_Al–H_i", "charge": 0, "spin_S": "1/2", "method": "Every coupling is calculated by DFT, and not measured, in the plane-wave PAW program VASP 6.6.1 (a patched build), with the tensors as in Szász, Hornos, Marsman and Gali (Phys. Rev. B 88, 075202). Each is under its method's name: the screened hybrid HSE06; DD-PBE0, an unscreened hybrid with a share of 1/ε∞ = 0.236 of exact exchange (with ε∞ from r²SCAN in our DFT code); the meta-GGA r²SCAN; or the GGA PBEsol. With less exact exchange a trapped carrier tends to spread further. The cell has 160 sites, on r²SCAN's lattice from our DFT code, with the Γ point alone, a cutoff of 400 eV and the PAW files Al_GW, B, H and N. The starting structure and the spin came from an earlier search over sites, shapes and spins, in r²SCAN and HSE06 in our DFT code. HSE06 relaxed it at that spin, aiming at forces under 0.05 eV/Å. Each method was then made self-consistent at that one structure and spin, from HSE06's orbitals. To show the one k-point's error, which is probably smaller in the hybrids, PBEsol was also run on a 2×2×2 Monkhorst–Pack mesh. The contact term includes VASP's perturbative term for the core's polarisation at B and N, which VASP finds with a GGA's potential in every method. It leaves out the frozen core's polarisation at Al. The calculation is scalar-relativistic, with no spin–orbit coupling, and so has no g shift and no orbital term. It has no vibrations either. Nuclear spins, moments and abundances are from EasySpin's table, after Stone (IAEA INDC(NDS)-0658 and 0650).", "lab_check": "For nuclei other than transition-metal guests' own, the method passed its check against 73 measured couplings of 45 centres: HSE06's median error in a coupling's size was 7%, with 65 within 30%. DD-PBE0's was 7%, r²SCAN's 10% and PBEsol's 19%. HSE06's median error in 16 measured quadrupole couplings' sizes was 8%, and 58 of 71 centres had the point group of their source's model. Signs weren't checked, and many of the measured values were read from abstracts or from others' tables. Another 8 measured centres have no finished calculation.", "known_error": "In tests in HSE06 on a few centres, the largest coupling of the atom with the most spin changed by up to 7% in a cell twice as large (5 centres, in SiC, AlN, Si₃N₄ and HfO₂), by up to 3% with a higher cutoff and finer grids (9 centres), and by under 1% when relaxed further (10). In the first two of those tests, weaker couplings changed by up to 11% and 6%. All of those were at the Γ point. For five more centres in smaller cells of InGaZnO₄, In₂O₃ and ZnO, three of them at a mean-value point, the higher cutoff and finer grids changed none by over 4%. In narrower gaps the spin reaches further, and the errors are larger: for Se⁺ in Si, in PBEsol, 512 sites on a mesh changed the nearest Si's coupling by about 20%, and a weaker one by over a factor of two. Each PAW file was tested on a few small radicals or free ions, against all-electron X2C in PySCF in the same functional, with the coupling's operator by our own code. Each isotope below has VASP's error in a for the worst test with s-like spin, and for the worst with pure p or d spin, whose a comes from polarisation alone, where there was such a test. Those errors are percentages of the all-electron HSE06 value, and a positive one lies on the side away from zero. With p or d spin, much of r²SCAN's and PBEsol's difference from HSE06 in a is this error in the core's treatment, so b and the atoms' spins compare the functionals more fairly. The field gradients weren't tested in that way. Quadrupole couplings of B, Zn, Ga, Ge and In may be somewhat off. Searching 61 defects again, with three times the random moves, found a lower state at 7 of their 183 stable charges (4%).", "definitions": "Couplings are for H = S·A·I, with the state's whole spin S, and include the sign of the isotope's magnetic moment. The isotropic part a is the contact term. The axial part b is half of the dipolar principal value of largest size, so an axial tensor has a + 2b along its axis and a − b across it. At g = 2, 28.0 MHz splits a line by 1 mT. Vzz is the electric field gradient's principal value of largest size, and η is |Vxx − Vyy|/|Vzz|. In the methods other than HSE06, b and Vzz are from the principal values whose axes lie nearest to HSE06's. An atom's spin is the net spin, in electrons, of all the space that is nearer to it than to any other atom, so a vacancy's is shared among its neighbours. The parts by angular momentum are those within its PAW sphere, which misses much of a diffuse orbital and can take in some of a neighbour's. Places are in Å from the defect's middle. They and the axes are in the Cartesian frame of the primitive cell below. A small v is a vacancy.", "notes": ["In the search this charge was never the lowest, at any Fermi level in the gap, so it would be seen only out of equilibrium, as after light or irradiation.", "The quadrupole coupling of Al may be somewhat too small, through its PAW file."], "structure_in_HSE06": {"in_words": "One H lies between the sites, with 1 N at 1.02 Å. One B lies 0.79 Å from a 4-fold site of Al, with 3 N at 1.60 Å, 1 H at 1.88 Å and 2 Al at 2.45 to 2.46 Å. Those two atoms are 1.88 Å apart.", "atoms_as_element_x_y_z_spin": ["H 0.77 0.44 -0.31 0.03", "B -0.77 -0.44 0.31 0.49", "N 1.61 0.93 -0.62 0.01", "N -1.56 0.71 -0.47 0.05", "N -0.18 -1.70 -0.47 0.05", "N -0.21 -0.12 1.77 0.03", "Al 1.47 0.85 -2.51 0.00", "Al 3.06 -0.07 0.04 0.00", "Al 1.47 2.68 0.04 0.00", "Al -3.19 -0.14 0.09 0.06", "Al -1.72 -2.70 0.08 0.06"]}, "spin_on_all_atoms_by_element": {"HSE06": {"Al": 0.23, "B": 0.49, "H": 0.03, "N": 0.25}, "DD-PBE0": {"Al": 0.23, "B": 0.49, "H": 0.03, "N": 0.25}, "r²SCAN": {"Al": 0.23, "B": 0.5, "H": 0.03, "N": 0.25}, "PBEsol": {"Al": 0.26, "B": 0.44, "H": 0.03, "N": 0.27}, "PBEsol on the mesh": {"Al": 0.25, "B": 0.45, "H": 0.03, "N": 0.27}}, "isotopes": {"¹¹B": {"I": "3/2", "γ/2π_MHz/T": 13.663, "Q_barn": 0.04059, "natural_abundance_percent": 80.1, "tests_on_radicals": {"with s-like spin": {"all_electron_a_in_HSE06_MHz": 375, "VASP's_error_percent": {"HSE06": 1, "r²SCAN": 2, "PBEsol": 4}}, "with pure p spin": {"all_electron_a_in_HSE06_MHz": -22.0, "VASP's_error_percent": {"HSE06": 99, "r²SCAN": -81, "PBEsol": 5}}, "VASP's_error_in_b_in_HSE06_percent": 2}}, "¹H": {"I": "1/2", "γ/2π_MHz/T": 42.577, "natural_abundance_percent": 99.9885, "tests_on_radicals": {"with s-like spin": {"all_electron_a_in_HSE06_MHz": 1440, "VASP's_error_percent": {"HSE06": 0, "r²SCAN": 1, "PBEsol": 0}}}}, "²⁷Al": {"I": "5/2", "γ/2π_MHz/T": 11.103, "Q_barn": 0.1466, "natural_abundance_percent": 100.0, "tests_on_radicals": {"with s-like spin": {"all_electron_a_in_HSE06_MHz": 640, "VASP's_error_percent": {"HSE06": -1, "r²SCAN": -5, "PBEsol": 0}}, "with pure p spin": {"all_electron_a_in_HSE06_MHz": -118, "VASP's_error_percent": {"HSE06": 4, "r²SCAN": 11, "PBEsol": -4}}, "VASP's_error_in_b_in_HSE06_percent": 0}}, "¹⁴N": {"I": "1", "γ/2π_MHz/T": 3.078, "Q_barn": 0.02044, "natural_abundance_percent": 99.632, "tests_on_radicals": {"with s-like spin": {"all_electron_a_in_HSE06_MHz": 127, "VASP's_error_percent": {"HSE06": 2, "r²SCAN": 13, "PBEsol": 5}}, "with pure p spin": {"all_electron_a_in_HSE06_MHz": 26.2, "VASP's_error_percent": {"HSE06": 6, "r²SCAN": 67, "PBEsol": 22}}, "VASP's_error_in_b_in_HSE06_percent": 3}}}, "about_the_shells": "No symmetry was imposed on the runs. The approximate point group has those of the crystal's operations that keep the nearby atoms within 0.07 Å (0.2 Å in a flexible network, if its bonds match), and the main spins and their couplings within 15%, in HSE06 or on a mesh if one was run. Spins and tensors are averaged over it, since the supercell and its k-point often have less symmetry than the defect. Where they split like nuclei by more than that, the group found is too low. A shell is the nuclei of one element that lie about as far from the defect's middle and whose principal values match within about 5% of the largest, by symmetry or by chance. Its values are their mean, and its place, neighbours and axis are those of one of them. Only the defect's own atoms, those with the most spin and the most strongly coupled are given, and none that lies nearly as close to the defect's image in the next cell. The values are for one frozen structure, whose spin can be gathered on fewer atoms than ESR finds. A real centre that hops or tunnels between like distortions shows their average, and one on another of the host's sites may differ.", "approximate_point_group": "Cs", "shells": [{"nucleus": "¹¹B", "count": 1, "role": "the defect's own and the one with the most spin in HSE06", "place_Å": "-0.77 -0.44 0.31", "neighbours": "3 N at 1.60 Å and 2 Al at 2.45 to 2.46 Å", "spin_on_each_atom": {"HSE06": 0.491, "DD-PBE0": 0.491, "r²SCAN": 0.499, "PBEsol": 0.443, "PBEsol on the mesh": 0.448}, "spin_in_its_sphere_in_HSE06": {"s": 0.035, "p": 0.261}, "isotropic_a_MHz": {"HSE06": 122, "DD-PBE0": 121, "r²SCAN": 159, "PBEsol": 99.0, "PBEsol on the mesh": 98.4}, "core's_part_of_a_in_HSE06_MHz": -48.8, "axial_b_MHz": {"HSE06": 35.9, "DD-PBE0": 35.9, "r²SCAN": 37.5, "PBEsol": 32.6, "PBEsol on the mesh": 33.1}, "principal_values_in_HSE06_MHz": [193, 85.8, 85.7], "axis_of_b_in_HSE06": "0.82 0.47 -0.32", "quadrupole_coupling_eQVzz/h_MHz": {"HSE06": -0.27, "DD-PBE0": -0.27, "r²SCAN": -0.42, "PBEsol": -0.19, "PBEsol on the mesh": -0.25}, "η_in_HSE06": 0.27}, {"nucleus": "¹H", "count": 1, "role": "the defect's own", "place_Å": "0.77 0.44 -0.31", "from_the_nearest_atom_with_the_most_spin_Å": 1.88, "neighbours": "1 N at 1.02 Å", "spin_on_each_atom": {"HSE06": 0.027, "DD-PBE0": 0.027, "r²SCAN": 0.028, "PBEsol": 0.028, "PBEsol on the mesh": 0.029}, "spin_in_its_sphere_in_HSE06": {"p": 0.002}, "isotropic_a_MHz": {"HSE06": 0.68, "DD-PBE0": 0.83, "r²SCAN": 1.09, "PBEsol": 4.6, "PBEsol on the mesh": 4.3}, "axial_b_MHz": {"HSE06": 7.68, "DD-PBE0": 7.69, "r²SCAN": 8.21, "PBEsol": 7.07, "PBEsol on the mesh": 7.34}, "principal_values_in_HSE06_MHz": [16.0, -7.1, -6.89], "axis_of_b_in_HSE06": "0.82 0.47 -0.31"}, {"nucleus": "²⁷Al", "count": 1, "place_Å": "1.38 0.80 2.44", "from_the_nearest_atom_with_the_most_spin_Å": 3.28, "neighbours": "4 N at 1.89 to 1.96 Å", "spin_on_each_atom": {"HSE06": 0.02, "DD-PBE0": 0.02, "r²SCAN": 0.021, "PBEsol": 0.021, "PBEsol on the mesh": 0.02}, "spin_in_its_sphere_in_HSE06": {"s": 0.007, "p": 0.008, "d": 0.001}, "isotropic_a_MHz": {"HSE06": 69.3, "DD-PBE0": 69.5, "r²SCAN": 72.7, "PBEsol": 77.4, "PBEsol on the mesh": 73.3}, "axial_b_MHz": {"HSE06": 3.29, "DD-PBE0": 3.29, "r²SCAN": 3.3, "PBEsol": 3.14, "PBEsol on the mesh": 3.15}, "principal_values_in_HSE06_MHz": [75.9, 66.0, 66.0], "axis_of_b_in_HSE06": "0.80 0.46 0.38", "quadrupole_coupling_eQVzz/h_MHz": {"HSE06": -3.22, "DD-PBE0": -3.23, "r²SCAN": -3.14, "PBEsol": -3.25, "PBEsol on the mesh": -3.25}, "η_in_HSE06": 0.26}, {"nucleus": "²⁷Al", "count": 2, "place_Å": "1.40 -2.69 0.06", "from_the_nearest_atom_with_the_most_spin_Å": 3.13, "neighbours": "4 N at 1.89 to 1.93 Å", "spin_on_each_atom": {"HSE06": 0.012, "DD-PBE0": 0.012, "r²SCAN": 0.013, "PBEsol": 0.014, "PBEsol on the mesh": 0.014}, "spin_in_its_sphere_in_HSE06": {"s": 0.002, "p": 0.003, "d": 0.002}, "isotropic_a_MHz": {"HSE06": 19.9, "DD-PBE0": 20.0, "r²SCAN": 21.1, "PBEsol": 22.8, "PBEsol on the mesh": 19.3}, "axial_b_MHz": {"HSE06": 1.42, "DD-PBE0": 1.42, "r²SCAN": 1.47, "PBEsol": 1.4, "PBEsol on the mesh": 1.39}, "principal_values_in_HSE06_MHz": [22.8, 18.8, 18.2], "axis_of_b_in_HSE06": "0.40 -0.61 0.68", "quadrupole_coupling_eQVzz/h_MHz": {"HSE06": 1.91, "DD-PBE0": 1.91, "r²SCAN": 1.87, "PBEsol": 1.91, "PBEsol on the mesh": 1.94}, "η_in_HSE06": 0.82}, {"nucleus": "²⁷Al", "count": 2, "place_Å": "-0.13 -1.81 -2.40", "from_the_nearest_atom_with_the_most_spin_Å": 3.1, "neighbours": "4 N at 1.87 to 1.93 Å", "spin_on_each_atom": {"HSE06": 0.011, "DD-PBE0": 0.011, "r²SCAN": 0.011, "PBEsol": 0.012, "PBEsol on the mesh": 0.012}, "spin_in_its_sphere_in_HSE06": {"s": 0.002, "p": 0.002, "d": 0.002}, "isotropic_a_MHz": {"HSE06": 13.6, "DD-PBE0": 13.7, "r²SCAN": 14.6, "PBEsol": 16.4, "PBEsol on the mesh": 14.3}, "axial_b_MHz": {"HSE06": 1.11, "DD-PBE0": 1.11, "r²SCAN": 1.15, "PBEsol": 1.08, "PBEsol on the mesh": 1.11}, "principal_values_in_HSE06_MHz": [15.9, 12.8, 12.2], "axis_of_b_in_HSE06": "0.51 0.18 0.84", "quadrupole_coupling_eQVzz/h_MHz": {"HSE06": 2.87, "DD-PBE0": 2.87, "r²SCAN": 2.81, "PBEsol": 2.94, "PBEsol on the mesh": 2.85}, "η_in_HSE06": 0.85}, {"nucleus": "²⁷Al", "count": 2, "place_Å": "-1.68 -4.57 2.54", "from_the_nearest_atom_with_the_most_spin_Å": 4.78, "neighbours": "4 N at 1.87 to 1.90 Å", "spin_on_each_atom": {"HSE06": 0.004, "DD-PBE0": 0.004, "r²SCAN": 0.004, "PBEsol": 0.005, "PBEsol on the mesh": 0.004}, "spin_in_its_sphere_in_HSE06": {"s": 0.002, "p": 0.002}, "isotropic_a_MHz": {"HSE06": 14.1, "DD-PBE0": 14.2, "r²SCAN": 14.9, "PBEsol": 16.8, "PBEsol on the mesh": 13.6}, "axial_b_MHz": {"HSE06": 0.81, "DD-PBE0": 0.81, "r²SCAN": 0.84, "PBEsol": 0.74, "PBEsol on the mesh": 0.81}, "principal_values_in_HSE06_MHz": [15.7, 13.3, 13.3], "axis_of_b_in_HSE06": "0.01 0.98 -0.20", "quadrupole_coupling_eQVzz/h_MHz": {"HSE06": 2.12, "DD-PBE0": 2.12, "r²SCAN": 2.08, "PBEsol": 2.02, "PBEsol on the mesh": 2.0}, "η_in_HSE06": 0.5}, {"nucleus": "²⁷Al", "count": 2, "place_Å": "-1.72 -2.70 0.08", "from_the_nearest_atom_with_the_most_spin_Å": 2.46, "neighbours": "4 N at 1.88 to 1.92 Å and 1 B at 2.46 Å", "spin_on_each_atom": {"HSE06": 0.059, "DD-PBE0": 0.059, "r²SCAN": 0.055, "PBEsol": 0.059, "PBEsol on the mesh": 0.06}, "spin_in_its_sphere_in_HSE06": {"s": -0.001, "p": 0.007, "d": 0.013}, "isotropic_a_MHz": {"HSE06": -9.16, "DD-PBE0": -8.54, "r²SCAN": -10.3, "PBEsol": 0.56, "PBEsol on the mesh": 1.93}, "axial_b_MHz": {"HSE06": 4.83, "DD-PBE0": 4.85, "r²SCAN": 4.62, "PBEsol": 4.83, "PBEsol on the mesh": 4.87}, "principal_values_in_HSE06_MHz": [-14.2, -13.8, 0.5], "axis_of_b_in_HSE06": "-0.24 0.86 0.44", "quadrupole_coupling_eQVzz/h_MHz": {"HSE06": -2.2, "DD-PBE0": -2.21, "r²SCAN": -2.15, "PBEsol": -2.14, "PBEsol on the mesh": -2.15}, "η_in_HSE06": 0.72}, {"nucleus": "¹⁴N", "count": 2, "place_Å": "-0.18 -1.70 -0.47", "from_the_nearest_atom_with_the_most_spin_Å": 1.6, "neighbours": "1 B at 1.60 Å and 3 Al at 1.92 to 1.93 Å", "spin_on_each_atom": {"HSE06": 0.048, "DD-PBE0": 0.048, "r²SCAN": 0.045, "PBEsol": 0.05, "PBEsol on the mesh": 0.05}, "spin_in_its_sphere_in_HSE06": {"s": 0.003, "p": 0.017}, "isotropic_a_MHz": {"HSE06": 8.73, "DD-PBE0": 8.62, "r²SCAN": 11.8, "PBEsol": 7.8, "PBEsol on the mesh": 6.42}, "core's_part_of_a_in_HSE06_MHz": -1.29, "axial_b_MHz": {"HSE06": 2.45, "DD-PBE0": 2.45, "r²SCAN": 2.52, "PBEsol": 2.32, "PBEsol on the mesh": 2.34}, "principal_values_in_HSE06_MHz": [13.6, 6.52, 6.02], "axis_of_b_in_HSE06": "0.87 0.18 -0.46", "quadrupole_coupling_eQVzz/h_MHz": {"HSE06": 1.53, "DD-PBE0": 1.53, "r²SCAN": 1.56, "PBEsol": 1.45, "PBEsol on the mesh": 1.43}, "η_in_HSE06": 0.15}], "agreement_between_methods": {"about": "Each is against HSE06. The overlap is 1 − Σ|s − s′|/Σ(|s| + |s′|) over all atoms, and is 1 where their spins are the same. The counts and the mean are over the shells above that have a principal value of 5 MHz or more in HSE06, and the mean is of the changes' sizes, in the principal value whose axis lies nearest to that of HSE06's largest. DD-PBE0 has nearly HSE06's share of exact exchange in this host, so their agreement is little test.", "DD-PBE0": {"overlap_of_the_atoms'_spins": 1.0, "shells_with_the_same_sign_of_a": "8 of 8", "same_strongest_shell": true, "mean_change_in_the_largest_principal_value_percent": 1}, "r²SCAN": {"overlap_of_the_atoms'_spins": 0.98, "shells_with_the_same_sign_of_a": "8 of 8", "same_strongest_shell": true, "mean_change_in_the_largest_principal_value_percent": 10}, "PBEsol": {"overlap_of_the_atoms'_spins": 0.95, "shells_with_the_same_sign_of_a": "7 of 8", "same_strongest_shell": true, "mean_change_in_the_largest_principal_value_percent": 20}}, "host_crystal": {"space_group": "P6_3mc", "primitive_cell_Å": ["3.1071 0.0000 0.0000", "-1.5536 2.6908 0.0000", "0.0000 0.0000 4.9789"], "supercell_matrix": [[-4, 0, 0], [1, -2, 2], [2, 5, 0]], "nearest_image_Å": 12.4}, "run_times": ["a rough start in PBEsol or PBEsol+U, an HSE06 relaxation, and the couplings in HSE06 and then in the three other methods, and in PBEsol on a mesh, in VASP (161 atoms): 3,819 s on 16 vCPUs (AMD EPYC)."]}